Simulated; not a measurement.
{"formula": "C4H2Cl2N2S", "space_group": "P2_1/c", "property": "band gap", "method": {"name": "HSE06, without phonons or spin–orbit coupling, but for the values that name the coupling", "program": "dft", "known_error": ""}, "notes": ["HSE06's band edges were sought on its k-mesh, at points where the ground state's bands lie at or near their edges, and where its own levels pointed to a narrower gap. So a place that symmetry doesn't fix is usually taken from those bands, and is only rough.", "Coordinates of k are in the reciprocal axes of the conventional cell."], "values": {"band_gap_eV": 3.36, "gap_type": "indirect", "valence_top_at": "near k = (0.39, 0, −0.1)", "conduction_bottom_at": "Γ", "least_direct_gap_eV": 3.45, "least_direct_gap_at": "near k = (0.2, 0, 0)", "band_gap_with_spin_orbit_eV": 3.35}, "structure": {"cell": {"a": 3.752, "b": 17.541, "c": 9.522, "beta": 98.4}, "sites": [["C", "4e", 0.0397, 0.0587, 0.2798], ["C", "4e", 0.0585, 0.1965, 0.3261], ["C", "4e", 0.092, 0.6346, 0.2686], ["C", "4e", 0.325, 0.6462, 0.3882], ["H", "4e", 0.4169, 0.7026, 0.4218], ["H", "4e", 0.4245, 0.5985, 0.4544], ["N", "4e", 0.2531, 0.042, 0.3923], ["N", "4e", 0.2719, 0.1904, 0.4428], ["S", "4e", 0.4182, 0.1074, 0.5071], ["Cl", "4e", 0.065, 0.7111, 0.726], ["Cl", "4e", 0.1094, 0.0182, 0.8284]], "relaxed_in": "r²SCAN+rVV10", "starting_structure": "a measured one from the Crystallography Open Database"}, "ground_state": {"method": "r²SCAN+rVV10", "program": "dft", "energy_above_hull_meV_per_atom": 357, "band_gap_eV": 2.64, "magnetic_order": "none"}, "notes_on_the_results": {"notes": ["The gap with spin–orbit coupling is HSE06's, less the 0.01 eV that the coupling takes from the gap in r²SCAN on this structure."]}, "run_times": {"this_property": ["HSE06 single point with band energies (44 atoms, 20 k-points, bands at 9 k-points): 79 s on 32 vCPUs (Intel Xeon).", "r²SCAN single point (44 atoms, 16 k-points): 32 s on 4 vCPUs (Intel Xeon).", "r²SCAN single point (44 atoms, 72 k-points): 13 s on 16 vCPUs (AMD EPYC).", "r²SCAN single point with band energies, 3 runs (44 atoms, 16 k-points): from 18 s (bands at 27 k-points) to 45 s (bands at 48 k-points) on 16 vCPUs (Intel Xeon), summing to 94 s.", "r²SCAN+SOC single point with band energies (44 atoms, 16 k-points, with a search for the band edges over many further k-points): 23 s on 16 vCPUs (Intel Xeon).", "Together these used 79 vCPU-minutes.", "Of these, the runs added for a study of the band edges with spin–orbit coupling (methods run: r²SCAN, r²SCAN+SOC) used 37 vCPU-minutes.", "A calculation may also rest on runs that weren't added for it."]}}